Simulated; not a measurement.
{"formula": "Cd3Te2Se", "space_group": "Cc", "property": "Seebeck coefficient against doping and temperature", "of": {"carriers": "electrons"}, "method": {"name": "Boltzmann equation at a constant relaxation time, on HSE06's bands with spin–orbit coupling, as our own script fitted them to its levels and r²SCAN's", "program": "The DFT code and BoltzTraP2 26.3.1", "known_error": "In our tests on 16 doped crystals with gaps under 1 eV in r²SCAN, it missed 66 measured coefficients by 20 μV/K in the median, and nine in ten by under 70."}, "notes": ["BoltzTraP2 interpolated the bands from 219 k-points that symmetry leaves distinct, and misses further points near the edges by about 1 meV.", "Each mass is that of one parabolic band with as many electrons and the same conductivity or Seebeck coefficient.", "The values without an axis are for grains of all orientations side by side. In so low a symmetry the axes are the conductivity's principal ones, which are found anew at each doping and temperature.", "While one sign of carrier conducts, the coefficient depends on how the relaxation time changes with energy, and not on its length. The second set of values has scattering in proportion to the density of states, which in doped crystals missed measurements by more, nearly always falling short, and sometimes had the wrong sign.", "The highest power factor is sought among the dopings of 10¹⁷ to 10²¹ per cm³ that give the coefficient the carriers' own sign, and leave the Fermi level within 0.5 eV of the gap.", "Doping only moves the Fermi level in the static crystal's bands, which is crude at 10²¹ per cm³. Phonon drag and polarons are left out, and whether the crystal can be so doped or so heated isn't calculated.", "The remaining notes are on the crystal's structure and ground state.", "Without spin–orbit coupling, a narrow gap in r²SCAN+rVV10 of a compound of Sb, Te, Hg or Tl can be too wide as well as too narrow.", "With spin–orbit coupling a gap in r²SCAN+rVV10 is usually too narrow, so it needn't be nearer the real one than the gap without."], "caution": "Some of these results are doubtful; see the notes after them.", "values": {"net_doping_per_cm3": [1e+18, 1e+19, 1e+20, 1e+21], "seebeck_coefficient_microvolt_per_K": {"300 K": [-206, -68, null, null], "600 K": [-295, -126, null, null], "900 K": [-352, -171, null, null]}, "seebeck_coefficient_with_scattering_by_density_of_states_microvolt_per_K": {"300 K": [-156, -35, null, null], "600 K": [-238, -76, null, null], "900 K": [-289, -112, null, null]}, "seebeck_coefficient_by_axis_microvolt_per_K": {"best conducting": {"300 K": [-206, -68, null, null], "600 K": [-295, -126, null, null], "900 K": [-352, -171, null, null]}, "second": {"300 K": [-206, -68, null, null], "600 K": [-295, -126, null, null], "900 K": [-352, -172, null, null]}, "third": {"300 K": [-206, -68, null, null], "600 K": [-295, -126, null, null], "900 K": [-352, -171, null, null]}}, "conductivity_over_relaxation_time_1e18_per_ohm_m_s": {"300 K": [0.26, 2.3, null, null], "600 K": [0.24, 2.1, null, null], "900 K": [0.22, 2.0, null, null]}, "conductivity_over_relaxation_time_by_axis_1e18_per_ohm_m_s": {"best conducting": {"300 K": [0.26, 2.3, null, null], "600 K": [0.24, 2.2, null, null], "900 K": [0.22, 2.0, null, null]}, "second": {"300 K": [0.26, 2.3, null, null], "600 K": [0.24, 2.1, null, null], "900 K": [0.22, 2.0, null, null]}, "third": {"300 K": [0.26, 2.2, null, null], "600 K": [0.24, 2.1, null, null], "900 K": [0.22, 2.0, null, null]}}, "undoped_seebeck_coefficient_microvolt_per_K": {"900 K": -488}, "undoped_seebeck_coefficient_with_scattering_by_density_of_states_microvolt_per_K": {"900 K": -688}, "undoped_seebeck_coefficient_by_axis_microvolt_per_K": {"best conducting": {"900 K": -456}, "second": {"900 K": -501}, "third": {"900 K": -507}}, "undoped_conductivity_over_relaxation_time_1e18_per_ohm_m_s": {"900 K": 0.0021}, "undoped_conductivity_over_relaxation_time_by_axis_1e18_per_ohm_m_s": {"best conducting": {"900 K": 0.0022}, "second": {"900 K": 0.0021}, "third": {"900 K": 0.0021}}, "undoped_carriers_of_each_sign_per_cm3": {"900 K": 8200000000000000.0}, "fermi_level_above_the_conduction_band_bottom_eV": {"300 K": [0.02, 0.15, null, null], "600 K": [-0.04, 0.13, null, null], "900 K": [-0.12, 0.1, null, null]}, "conductivity_mass_in_electron_masses": {"300 K": [0.11, 0.12, null, null], "600 K": [0.12, 0.13, null, null], "900 K": [0.13, 0.14, null, null]}, "seebeck_mass_in_electron_masses": {"300 K": [0.1, 0.11, null, null], "600 K": [0.11, 0.11, null, null], "900 K": [0.11, 0.12, null, null]}, "highest_power_factor_over_relaxation_time_1e10_W_per_m_K2_s": {"300 K": 1.2, "600 K": 3.4, "900 K": 6.1}, "doping_at_that_power_factor_per_cm3": {"300 K": 3e+18, "600 K": 9e+18, "900 K": 2e+19}, "seebeck_coefficient_at_that_power_factor_microvolt_per_K": {"300 K": -133, "600 K": -135, "900 K": -134}, "gap_of_these_bands_eV": 1.23}, "structure": {"cell": {"a": 7.808, "b": 13.531, "c": 7.801, "beta": 109.37}, "sites": [["Cd", "4a", 0, 0.0756, 0], ["Cd", "4a", 0.0038, 0.2404, 0.5182], ["Cd", "4a", 0.0236, 0.4164, 0.0196], ["Te", "4a", 0.3831, 0.0846, 0.1373], ["Te", "4a", 0.3844, 0.2533, 0.6368], ["Se", "4a", 0.3839, 0.42, 0.138]], "relaxed_in": "r²SCAN+rVV10", "starting_structure": "a calculated one from the Alexandria database"}, "ground_state": {"method": "r²SCAN+rVV10", "program": "dft", "energy_above_hull_meV_per_atom": 7, "magnetic_order": "none"}, "notes_on_the_results": {"notes": ["The bands are r²SCAN's, corrected by a fit to HSE06's own levels at 36 k-points. Near the edges the fit misses a point that is left out of it by about 2 meV, on average.", "The bands have a gap of 1.23 eV, against a gap of 0.88 eV in r²SCAN with spin–orbit coupling.", "Within 0.3 eV of their bottom, the conduction bands have minima at Γ (one valley).", "The undoped values hang on the gap, and the coefficient above all on the assumption that electrons and holes have the same relaxation time. At 900 K they hold only for a perfect crystal, since a real one's defects can outnumber so few carriers. At 300 and 600 K the gap is too wide for the sums to give them.", "A null Seebeck coefficient at one doping is where the Fermi level would lie over 0.5 eV beyond the gap, which wasn't calculated."]}, "run_times": {"this_property": ["r²SCAN single point, 2 runs (12 atoms): 49 s (3×3×3 k-mesh) and 52 s (108 k-points) on 4 vCPUs.", "r²SCAN single point with band energies, 2 runs (12 atoms, 3×3×3 k-mesh): 15 s (bands at 5 k-points) and 65 s (bands at 80 k-points) on 4 vCPUs.", "r²SCAN+SOC single point with band energies, 7 runs (12 atoms, 3×3×3 k-mesh): from 23 s (bands at 6 k-points) to 87 s (bands at 58 k-points) on 16 vCPUs (AMD EPYC), summing to 6.3 min.", "Gaussian-process model of a hybrid's correction to the bands, 3 runs: 2 s each on 4 vCPUs (AMD EPYC), summing to 6 s.", "HSE06+SOC single point with band energies, 5 runs (12 atoms, 12 k-points, bands at 6 k-points, light settings): 2.0 to 2.7 min each on 32 vCPUs (AMD EPYC), summing to 12 min.", "BoltzTraP2, band interpolation and Boltzmann transport (12 atoms, 10 bands, 219 irreducible k-points): 13 s on 4 vCPUs (AMD EPYC).", "BoltzTraP2, band interpolation and search for valleys (12 atoms, 10 bands, 219 irreducible k-points): 10 s on 4 vCPUs (AMD EPYC).", "Together these used 8.1 vCPU-hours."]}}